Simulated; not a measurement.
{"material": "Pt(111) on Sn-ended Ti₂SnC(0001) (211 MAX structure)", "family": "metal films on ceramics with which they would react", "design": {"metal": "Pt(111)", "substrate": "Ti2SnC(0001):Sn"}, "interface": "Pt(111) on Sn-ended Ti₂SnC(0001) (211 MAX structure)", "metal_structure": "fcc", "model": "A clean film on a clean face, at 0 K. It is strained to a common cell with at least six of its atoms to a layer, and never to a smaller one or a multiple of that, even where the two lattices match, so it usually meets the face at many different sites. The work of adhesion is the work to part them, or twice the metal's surface energy if that is less. The contact angle follows from it by the Young–Dupré equation.", "method": "r²SCAN+rVV10 with PAW at 450 eV, in the DFT code. The learned potential PET-MAD searched for the face's reconstruction and the film's placing, and DFT relaxed the lowest that it found, with the ceramic's lower half held and the film's outer layers rigid. There is no dipole correction. Each material's crystal and surface energy, and an insulator's band edges, were calculated once beforehand, and aren't among this design's timed runs.", "check_against_measurements": {"summary": "This method failed its check. On 45 pairs that would react, changes in the work of adhesion were 1.3 J/m² from those of liquid drops, mostly read at second hand, where 0.45 was allowed and predicting none gives 0.94. Under half of the large changes had the right sign. The drops' works were divided by 0.78, for temperature. A real drop lies on the products of its reaction, while this film lies on the unreacted crystal. The angle was not scored, and the height and any barrier are unchecked.", "properties": {}}, "warnings": ["This face's ending names its highest atoms, or an ionic crystal's highest cation, which needn't make up its whole outer plane."], "work_of_adhesion_J_per_m2": 3.57, "work_to_part_J_per_m2": 3.57, "work_to_part_before_sides_relax_J_per_m2": 3.82, "work_to_part_by_PET_MAD_J_per_m2": 2.77, "given_back_as_sides_relax_J_per_m2": {"film": 0.09, "ceramic": 0.15}, "contact_angle_degrees": 45, "metal_surface_energy_J_per_m2": 2.1, "ceramic_surface_energy_mean_of_both_faces_J_per_m2": 2.21, "first_layer_above_highest_ceramic_atom_angstrom": 2.28, "first_layer_to_nearest_ceramic_atom": {"Pt–Ti": {"least_angstrom": 4.4, "mean_angstrom": 4.77, "film_atoms": 9, "film_atoms_near_the_least": 2, "near_means_within_angstrom": 0.35}, "Pt–C": {"least_angstrom": 5.57, "mean_angstrom": 5.85, "film_atoms": 9, "film_atoms_near_the_least": 8, "near_means_within_angstrom": 0.35}, "Pt–Sn": {"least_angstrom": 2.55, "mean_angstrom": 2.64, "film_atoms": 9, "film_atoms_near_the_least": 9, "near_means_within_angstrom": 0.35}}, "in_the_top_angstrom_of_a_cell_of_the_bare_face": "1 Sn", "area_angstrom2": 60.4, "film_principal_strains": [0.0027, 0.0027], "angle_as_laid_between_film_shortest_in_plane_bond_and_face_shortest_repeat_degrees": 19.1, "k_mesh": [4, 4, 1], "crystals": ["Ti₂SnC is indexed in P63/mmc, with a = 3.156 Å, c = 13.692 Å, as DFT relaxed it. It started from the Materials Project's entry mp-3871, which PET-MAD relaxed first."], "structure_relaxed_by_PET_MAD": {"cell_angstrom": [[-1.578, 8.2, 0.0], [-6.312, -5.467, 0.0], [0.0, 0.0, 31.649]], "elements": ["Ti", "Ti", "Ti", "Ti", "Ti", "Ti", "Ti", "C", "C", "C", "C", "C", "C", "C", "Ti", "Ti", "Ti", "Ti", "Ti", "Ti", "Ti", "Sn", "Sn", "Sn", "Sn", "Sn", "Sn", "Sn", "Ti", "Ti", "Ti", "Ti", "Ti", "Ti", "Ti", "C", "C", "C", "C", "C", "C", "C", "Ti", "Ti", "Ti", "Ti", "Ti", "Ti", "Ti", "Sn", "Sn", "Sn", "Sn", "Sn", "Sn", "Sn", "Pt", "Pt", "Pt", "Pt", "Pt", "Pt", "Pt", "Pt", "Pt", "Pt", "Pt", "Pt", "Pt", "Pt", "Pt", "Pt", "Pt", "Pt", "Pt", "Pt", "Pt", "Pt", "Pt", "Pt", "Pt", "Pt", "Pt", "Pt", "Pt", "Pt", "Pt", "Pt", "Pt", "Pt", "Pt", "Pt"], "positions_angstrom": [[-4.734, -0.911, 5.5], [-6.312, 1.822, 5.5], [-3.156, 1.822, 5.5], [-4.734, 4.556, 5.5], [-6.312, -3.644, 5.5], [-1.578, 4.556, 5.5], [-1.578, -0.911, 5.5], [-4.734, -2.733, 6.545], [-6.312, 0.0, 6.545], [-3.156, 0.0, 6.545], [-4.734, 2.733, 6.545], [-7.89, 2.733, 6.545], [-1.578, 2.733, 6.545], [-3.156, 5.467, 6.545], [-3.156, -1.822, 7.696], [-4.734, 0.912, 7.696], [-1.578, 0.912, 7.696], [-3.156, 3.645, 7.696], [-6.312, 3.645, 7.696], [-6.312, -1.822, 7.696], [-1.578, 6.378, 7.696], [-4.734, -0.911, 10.012], [-6.312, 1.822, 10.012], [-3.156, 1.822, 10.012], [-4.734, 4.556, 10.012], [-6.312, -3.644, 10.012], [-1.578, 4.556, 10.012], [-1.578, -0.911, 10.012], [-3.154, -1.827, 12.347], [-4.739, 0.904, 12.351], [-1.578, 0.908, 12.345], [-3.157, 3.64, 12.347], [-6.312, 3.643, 12.347], [-6.312, -1.82, 12.351], [-1.572, 6.372, 12.352], [-4.729, -2.733, 13.472], [-6.312, -0.005, 13.491], [-3.155, -0.009, 13.473], [-4.742, 2.73, 13.472], [0.003, -0.002, 13.474], [-1.582, 2.73, 13.474], [-3.154, 5.455, 13.473], [-4.726, -0.92, 14.587], [-6.314, 1.826, 14.59], [-3.174, 1.816, 14.568], [-4.734, 4.55, 14.583], [-6.304, -3.634, 14.57], [-1.584, 4.547, 14.587], [-1.568, -0.93, 14.57], [-3.064, -1.835, 16.945], [-4.731, 0.837, 16.945], [-1.584, 0.911, 16.78], [-3.189, 3.57, 16.939], [-6.355, 3.713, 16.951], [-6.369, -1.806, 16.947], [-1.521, 6.42, 16.958], [-8.367, -1.888, 19.282], [-4.178, 1.788, 19.293], [-9.466, 3.574, 19.328], [-6.305, -0.065, 19.05], [-5.285, 7.258, 19.294], [-8.978, 0.847, 19.288], [-7.348, 5.36, 19.266], [-4.726, 4.493, 19.011], [-6.853, 2.625, 19.271], [-9.483, -0.689, 21.58], [-5.252, 2.969, 21.581], [-8.944, -3.414, 21.622], [-7.349, 1.121, 21.575], [-4.751, 0.217, 21.583], [-9.996, 2.038, 21.622], [-6.831, -1.586, 21.575], [-5.778, 5.672, 21.576], [-7.878, 3.866, 21.616], [-4.204, 5.982, 23.883], [-6.308, 4.159, 23.883], [-3.678, 3.248, 23.883], [-8.412, 2.337, 23.883], [-5.782, 1.426, 23.883], [-3.152, 0.515, 23.883], [-7.886, -0.396, 23.883], [-5.256, -1.307, 23.883], [-7.36, -3.129, 23.883], [-8.412, -1.915, 26.149], [-4.204, 1.73, 26.149], [-9.464, 3.552, 26.149], [-6.308, -0.092, 26.149], [-5.256, 7.196, 26.149], [-8.938, 0.819, 26.149], [-7.36, 5.374, 26.149], [-4.73, 4.463, 26.149], [-6.834, 2.641, 26.149]]}, "structure_relaxed_by_DFT": {"cell_angstrom": [[-1.578, 8.2, 0.0], [-6.312, -5.467, 0.0], [0.0, 0.0, 31.649]], "elements": ["Ti", "Ti", "Ti", "Ti", "Ti", "Ti", "Ti", "C", "C", "C", "C", "C", "C", "C", "Ti", "Ti", "Ti", "Ti", "Ti", "Ti", "Ti", "Sn", "Sn", "Sn", "Sn", "Sn", "Sn", "Sn", "Ti", "Ti", "Ti", "Ti", "Ti", "Ti", "Ti", "C", "C", "C", "C", "C", "C", "C", "Ti", "Ti", "Ti", "Ti", "Ti", "Ti", "Ti", "Sn", "Sn", "Sn", "Sn", "Sn", "Sn", "Sn", "Pt", "Pt", "Pt", "Pt", "Pt", "Pt", "Pt", "Pt", "Pt", "Pt", "Pt", "Pt", "Pt", "Pt", "Pt", "Pt", "Pt", "Pt", "Pt", "Pt", "Pt", "Pt", "Pt", "Pt", "Pt", "Pt", "Pt", "Pt", "Pt", "Pt", "Pt", "Pt", "Pt", "Pt", "Pt", "Pt"], "positions_angstrom": [[-4.734, -0.911, 5.5], [-6.312, 1.822, 5.5], [-3.156, 1.822, 5.5], [-4.734, 4.556, 5.5], [-6.312, -3.644, 5.5], [-1.578, 4.556, 5.5], [-1.578, -0.911, 5.5], [-4.734, -2.733, 6.545], [-6.312, 0.0, 6.545], [-3.156, 0.0, 6.545], [-4.734, 2.733, 6.545], [-7.89, 2.733, 6.545], [-1.578, 2.733, 6.545], [-3.156, 5.467, 6.545], [-3.156, -1.822, 7.696], [-4.734, 0.912, 7.696], [-1.578, 0.912, 7.696], [-3.156, 3.645, 7.696], [-6.312, 3.645, 7.696], [-6.312, -1.822, 7.696], [-1.578, 6.378, 7.696], [-4.734, -0.911, 10.012], [-6.312, 1.822, 10.012], [-3.156, 1.822, 10.012], [-4.734, 4.556, 10.012], [-6.312, -3.644, 10.012], [-1.578, 4.556, 10.012], [-1.578, -0.911, 10.012], [-3.156, -1.834, 12.326], [-4.739, 0.901, 12.326], [-1.577, 0.902, 12.326], [-3.158, 3.637, 12.326], [-6.31, 3.637, 12.327], [-6.311, -1.827, 12.326], [-1.574, 6.366, 12.326], [-4.732, -2.742, 13.443], [-6.311, -0.01, 13.456], [-3.156, -0.015, 13.441], [-4.737, 2.725, 13.442], [0.004, -0.007, 13.442], [-1.582, 2.726, 13.442], [-3.156, 5.454, 13.442], [-4.73, -0.927, 14.555], [-6.31, 1.818, 14.556], [-3.166, 1.81, 14.539], [-4.734, 4.545, 14.563], [-6.31, -3.645, 14.542], [-1.583, 4.546, 14.555], [-1.571, -0.93, 14.54], [-3.051, -1.855, 16.886], [-4.723, 0.798, 16.878], [-1.585, 0.888, 16.728], [-3.207, 3.539, 16.876], [-6.36, 3.717, 16.889], [-6.398, -1.815, 16.885], [-1.505, 6.418, 16.892], [-8.354, -1.888, 19.215], [-4.181, 1.789, 19.224], [-9.467, 3.573, 19.273], [-6.306, -0.073, 19.021], [-5.293, 7.264, 19.232], [-8.985, 0.838, 19.223], [-7.34, 5.351, 19.206], [-4.728, 4.486, 18.96], [-6.862, 2.602, 19.205], [-9.484, -0.69, 21.491], [-5.257, 2.984, 21.488], [-8.951, -3.408, 21.534], [-7.35, 1.134, 21.493], [-4.744, 0.226, 21.498], [-9.989, 2.041, 21.535], [-6.831, -1.581, 21.489], [-5.768, 5.681, 21.492], [-7.876, 3.881, 21.53], [-4.205, 5.998, 23.764], [-6.309, 4.176, 23.764], [-3.679, 3.265, 23.764], [-8.413, 2.354, 23.764], [-5.783, 1.443, 23.764], [-3.153, 0.532, 23.764], [-7.887, -0.379, 23.764], [-5.257, -1.29, 23.764], [-7.361, -3.112, 23.764], [-8.413, -1.898, 26.031], [-4.205, 1.747, 26.031], [-9.465, 3.569, 26.031], [-6.309, -0.076, 26.031], [-5.257, 7.213, 26.031], [-8.939, 0.836, 26.031], [-7.361, 5.391, 26.031], [-4.731, 4.48, 26.031], [-6.835, 2.658, 26.031]]}, "notes_on_the_results": {"warnings": ["By PET-MAD's energies of known phases, these two would react, by 0.48 eV an atom. This is their contact before any new phase has grown."]}, "run_times": ["search of a film's placings with PET-MAD (92 atoms): 44 s on 16 vCPUs (AMD EPYC).", "r²SCAN+rVV10 relaxation of a slab, 5 runs (36 to 92 atoms): 80 to 472 s each on 16 vCPUs (AMD EPYC, Intel Xeon)."]}